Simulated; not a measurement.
{"formula": "Hf2CuAg3", "space_group": "P4mm", "property": "magnetic moments under pressure", "method": {"name": "r²SCAN, from cells of slightly less and more volume with the shape and atoms relaxed, at 0 K", "program": "dft", "known_error": "In our tests of r²SCAN on three strongly magnetic metals, the net moment's fall with pressure was within 12% of the measured one in two of them, but three times too small in YFe₂, and in 29 crystals whose d ln m/d ln V was 1 or more, another meta-GGA found no magnetic order in half, and typically differed by a factor of two in the rest."}, "notes": ["The values leave out spin–orbit coupling."], "caution": "The crystal's structure or ground state is in some doubt; see the notes after the results.", "structure": {"cell": {"a": 3.439, "c": 8.904}, "sites": [["Hf", "1a", 0, 0, 0], ["Hf", "1b", 0.5, 0.5, 0.4845], ["Cu", "1a", 0, 0, 0.3263], ["Ag", "1a", 0, 0, 0.6613], ["Ag", "1b", 0.5, 0.5, 0.1758], ["Ag", "1b", 0.5, 0.5, 0.8225]], "relaxed_in": "r²SCAN", "starting_structure": "a calculated one from the Open Quantum Materials Database"}, "values": {"log_moment_slope_with_log_volume": 0.79, "hydrostatic_bulk_modulus_GPa": 133}, "ground_state": {"method": "r²SCAN", "program": "dft", "energy_above_hull_meV_per_atom": 105, "magnetic_order": "ferromagnetic", "kind_of_order_is_decided_in_this_method": false}, "notes_on_the_results": {"notes": ["With 2% less and more volume (steps of 0.02 in ln V), and the shape and atoms relaxed, in the same magnetic order, the pressure changes by +2.80 and −2.54 GPa, which is a bulk modulus of 133 GPa. Each 1% of volume changes a by 0.34% and c by 0.32%.", "The integral of the spin density's size, which is 0.14 μB per atom, changes by −1.59% when squeezed and by +1.55% when stretched, so d ln m/d ln V is 0.79. The net moment changes by −0.010 and +0.010 μB per formula unit.", "The remaining notes are on the crystal's structure and ground state.", "The magnetic order is undecided, since the lowest states are too close to rank with confidence. DFT often gives a metal weak moments that the real one lacks, so this one's may not be real."]}, "run_times": {"this_property": ["r²SCAN relaxation in a fixed cell, 7 runs (6 atoms, 784 k-points, spin-polarised): from 18 s to 44 s (both of those: 2 steps) on 16 vCPUs (Intel Xeon), summing to 3.6 min."]}}